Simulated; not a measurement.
{"formula": "LaAs2", "space_group": "I4_1/amd", "property": "optical response and colour of a metal", "method": {"name": "r²SCAN", "program": "dft", "known_error": "In our tests on 21 metals, its reflectance near 633 nm missed the measured one by 4 percentage points in the median, but by 19 to 28 in copper, TiN and AuAl₂, and in an earlier test by 38 in VN."}, "notes": ["The spectrum is that of independent particles, without local fields or spin–orbit coupling. The free electrons' damping isn't calculated, but taken as 0.1 eV. The transitions between bands are smeared by 0.1 eV, and their lifetimes, which would smooth peaks and dips, are left out.", "r²SCAN misplaces the f levels of La, so the transitions from or to them are unreliable.", "The lowest plasmon is taken as the first energy at which ε₁ rises through zero with an ε₂ under 2, or under 5 if that zero is sharp. The strongest peak of energy loss can lie far higher. Over 8 eV ε₁ often grazes zero, so the plasmon can be many eV wide, and another zero could have counted. Its energy hasn't been tested against measurement."], "caution": "The crystal's structure or ground state is in some doubt; see the notes after the results.", "structure": {"origin_choice": 2, "cell": {"a": 4.262, "c": 32.776}, "sites": [["La", "8e", 0, 0.25, 0.307], ["As", "8e", 0, 0.25, 0.1252], ["As", "8e", 0, 0.25, 0.7704]], "relaxed_in": "r²SCAN", "starting_structure": "a calculated one from the Alexandria database"}, "values": {"unscreened_plasma_energy_of_free_electrons_eV": 4.78, "least_unscreened_plasma_energy_over_polarisations_eV": 1.1, "polarisation_of_plasmon_and_onset": "across c", "lowest_plasmon_eV": 15.46, "interband_onset_eV": null, "reflectance_percent": {"450 nm": 46, "550 nm": 47, "633 nm": 51, "650 nm": 52}, "permittivity_at_633_nm": {"ε1": 0.43, "ε2": 11}, "dip_in_reflectance": {"wavelength_nm": 480, "reflectance_percent": 43}, "interband_ε2": {"0.5 eV": 47, "0.75 eV": 23, "1 eV": 19, "1.25 eV": 19, "1.5 eV": 13, "2 eV": 10, "3 eV": 12, "5 eV": 9.4}, "colour_CIELAB": {"L*": 74, "a*": 3, "b*": 1, "C*": 3}, "sunlight_absorbed_by_an_opaque_piece_percent": 45, "daylight_through_a_10_nm_film_percent": 33, "width_of_hyperbolic_range_eV": 0.42, "absorption_of_a_small_sphere_in_water_um2_per_um3": {"400 to 700 nm": 16, "700 to 1350 nm": 5.2}, "mean_interband_ε2_from_800_to_2500_nm": 22}, "ground_state": {"method": "r²SCAN", "program": "dft", "energy_above_hull_meV_per_atom": 87, "magnetic_order": "none"}, "notes_on_the_results": {"notes": ["A reflectance is a flat surface's at normal incidence, and the colour is that of its mirror reflection in daylight. They and ε are means over polarisations. The film is free-standing, and the sunlight is AM1.5G. The sphere is far smaller than the wavelength, and a value for a range is a mean over photon energy. The dip is the lowest clear local minimum from 390 to 750 nm, and its place is only rough.", "The crystal is so anisotropic that the film is calculated from the whole tensor of ε, and not from its mean. The film's value is the daylight that passes through flat grains which are much wider than the wavelength, averaged over all their orientations, for unpolarised light that falls face on. A single crystal 10 nm thick would pass 31 to 35%, depending on its orientation. A film whose grains are far smaller than its thickness would pass 33%, by Bruggeman's effective medium. We haven't tested either model of the grains against a measured film, and grains of a size between them can give a value outside both.", "The free electrons' plasma energy is 4.78 eV (5.8 across c and 1.1 along c). The plasmon is given for light polarised across c, where the crystal conducts best. That polarisation's ε₁ first rises through zero at 2.53 eV, but with an ε₂ of 11 that is too damped to count as a plasmon. The lowest zero that is sharp, or has little loss, is the plasmon at 15.46 eV.", "Up to 8 eV, the mean ε₂ of the transitions between bands has a local peak of 14 at 2.8 eV. For light polarised across c, the ε₂ of the transitions between bands is already over 1 at 0.3 eV, the lowest energy that is looked at, so no onset is given. A clear window, in which it stays under 1 just above the plasmon, is looked for only where the plasmon lies under 5 eV.", "At 633 nm, by axis, ε is −6.0 + 12i across c and 13 + 7.1i along c. Depending on the polarisation, it reflects 58% across c and 36% along c, a contrast of 22 points.", "The absorption of a small sphere of it in water has no strong, clear peak between 0.5 and 5 eV, but rises to 52 μm² per μm³ by 5 eV. The sphere's plasmon needs ε₁ near −3.5 and a small ε₂.", "From 0.55 eV to 0.97 eV the crystal is hyperbolic: ε₁ is negative for one polarisation and positive for another, and in both larger in size than ε₂. The loss matters least at 0.80 eV, where ε is −54 + 31i across c and 15 + 7.4i along c. Its lower end is set by the positive ε₁, and just beyond it ε is 9.1 + 9.1i along c. Its upper end is set by the negative ε₁, and just beyond it ε is −26 + 26i across c.", "The remaining notes are on the crystal's structure and ground state.", "The crystal lies 87 meV per atom above another structure of this formula, one from the Materials Project in space group P2_1/c."]}, "run_times": {"this_property": ["r²SCAN single point with independent-particle optics (12 atoms, 200 k-points, 216 bands, k·p interpolation between the k-points): 3.9 min on 4 vCPUs (Intel Xeon)."]}}